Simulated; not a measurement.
{"material": "amorphous Sn₅₇Al₃₅Zn₈ oxide", "nominal_atomic_percent": {"Al": 12.75, "O": 63.57, "Sn": 20.77, "Zn": 2.91}, "how_its_cells_were_made": "The learned potential PET-MAD-S 1.6 cooled 6 melts of about 99 atoms (starting temperature 3400 to 3600 K) at 75 to 78 K/ps, with its pressure corrected to DFT's, to 45% of their starting temperature, and then to 300 K in a few ps. VASP, in r²SCAN+rVV10 without spin, then relaxed each glass's atoms and volume at 0 K. Springs kept the hot anions from pairing. So fast a quench leaves more disorder than a real glass has, and the composition may really crystallise or unmix.", "cell": "Number 5 of 6. One cell's values scatter about the glass's.", "atoms_in_the_cell": {"Al": 12, "O": 61, "Sn": 20, "Zn": 3}, "structure": {"method": "A learned potential's quench, last relaxed in r²SCAN+rVV10 by our DFT code.", "cubic_cell_side_angstrom": 10.346, "positions_angstrom": {"Al": [[5.26, 0.22, 4.79], [0.34, 8.4, 6.87], [2.68, 0.37, 6.94], [4.81, 5.61, 1.52], [7.62, 4.75, 6.02], [7.74, 7.06, 1.73], [9.46, 6.94, 4.81], [6.32, 2.32, 7.22], [4.72, 3.08, 9.87], [4.75, 3.25, 4.17], [5.44, 7.9, 9.7], [7.55, 1.89, 4.54]], "O": [[6.43, 9.34, 8.68], [3.76, 10.3, 3.78], [5.26, 9.29, 0.58], [3.37, 6.41, 7.2], [6.53, 4.19, 7.71], [3.94, 4.08, 8.58], [5.75, 6.7, 8.21], [8.07, 3.19, 3.37], [0.9, 1.83, 1.69], [4.22, 6.7, 0.18], [2.85, 10.28, 1.31], [8.05, 7.32, 3.55], [8.94, 4.06, 8.71], [9.37, 0.76, 6.46], [5.67, 7.0, 2.39], [0.37, 4.61, 1.32], [6.69, 0.75, 5.93], [3.17, 2.63, 3.35], [6.13, 5.51, 5.41], [9.38, 8.63, 5.46], [5.12, 3.04, 5.99], [1.44, 7.57, 0.36], [5.66, 2.03, 0.84], [0.6, 9.73, 3.0], [0.27, 6.55, 3.49], [0.32, 3.76, 6.68], [3.36, 4.57, 5.1], [8.72, 0.73, 3.67], [0.53, 2.28, 9.12], [1.48, 5.15, 8.9], [9.29, 8.92, 8.02], [8.87, 5.25, 4.83], [4.35, 7.45, 5.02], [9.3, 6.41, 9.39], [7.78, 10.14, 0.83], [1.12, 1.48, 4.52], [6.97, 7.11, 0.08], [5.84, 1.79, 3.91], [8.05, 5.25, 1.72], [1.39, 9.66, 6.17], [0.09, 10.16, 0.2], [7.9, 2.95, 6.05], [2.5, 2.14, 6.75], [0.92, 3.97, 3.68], [0.37, 6.73, 6.17], [1.11, 7.83, 8.35], [5.76, 4.49, 0.27], [8.54, 2.49, 0.87], [5.95, 9.28, 3.69], [2.51, 0.27, 8.64], [9.34, 7.92, 1.38], [6.59, 8.37, 6.19], [2.82, 7.87, 2.9], [7.72, 1.37, 8.3], [3.93, 8.44, 8.74], [4.24, 10.08, 6.31], [5.42, 4.27, 2.84], [5.31, 1.81, 8.69], [3.16, 5.33, 2.18], [8.31, 5.98, 7.09], [2.97, 2.78, 0.27]], "Sn": [[6.26, 7.36, 4.4], [7.36, 5.72, 8.93], [4.42, 8.96, 2.32], [9.39, 2.37, 7.63], [6.88, 3.43, 1.72], [0.94, 7.87, 2.21], [10.24, 5.57, 7.75], [2.23, 0.81, 2.98], [9.51, 4.68, 3.02], [1.77, 3.26, 5.3], [7.71, 9.8, 7.17], [10.01, 8.25, 9.82], [2.7, 6.82, 9.17], [10.22, 10.32, 4.84], [1.78, 0.95, 10.23], [2.07, 3.73, 1.91], [4.69, 4.89, 6.9], [9.26, 0.75, 1.65], [4.64, 8.12, 6.92], [6.34, 0.52, 10.01]], "Zn": [[3.12, 6.25, 4.04], [2.16, 3.33, 8.41], [9.88, 3.63, 10.32]]}}, "density": {"method": "The volume that VASP's r²SCAN+rVV10 gave after the learned potential's quench.", "known_error": "It was 4% from the measured density (root mean square) in 45 oxide glasses and dense films.", "g_per_cm3": 5.8}, "thermal_conductivity": {"method": "Calculated by the harmonic theory of Allen and Feldman, in r²SCAN+rVV10 without spin, by our plane-wave PAW DFT code. That relaxed the cell's atoms again at its volume, to 0.003 eV/Å, and found its force constants by perturbation theory, at 500 eV and Γ. They were interpolated to 4×4×4 wavevectors, with the long-ranged forces of the Born charges. A mode's diffusivity sums its couplings to the others by the heat flux, and we gave that sum's delta function a Gaussian's standard deviation of 1.4 meV, which is four spacings of the lower half of the modes. The modes have Bose–Einstein statistics, and the structure is frozen at every temperature. Anharmonicity, the long free paths of sound waves, any electrons' heat and a film's interfaces are left out.", "known_error": "It usually reads low, and it failed its check on films. For about 55 bulk oxide glasses at room temperature, it gave a median 0.8 of the measured value, and 0.65 to 1.1 for eight in ten. About a quarter of those were measured as diffusivities, which we multiplied by our own heat capacities. For 19 oxide and nitride films the median was 0.8 too, but that range was 0.5 to 1.6, and it predicted the changes between one laboratory's films no better than assuming none. In–Zn and In–Ga–Zn oxides read 0.45 to 0.75, and no oxide of Hf or Zr could be checked. Other temperatures are nearly unchecked, and the cold values can be much lower still, as Si₃N₄'s was at 100 K.", "at_300_k_w_per_m_k": 0.897, "along_x_y_and_z_at_300_k_w_per_m_k": [0.861, 0.862, 0.969], "by_temperature_w_per_m_k": {"100 K": 0.411, "150 K": 0.59, "200 K": 0.725, "250 K": 0.825, "300 K": 0.897, "400 K": 0.988, "500 K": 1.04, "600 K": 1.07}}, "dielectric_response": {"method": "Perturbation theory in r²SCAN+rVV10 by our DFT code, on a shifted 2×2×2 mesh, with the ions' part from the harmonic modes at Γ. One soft mode can dominate that part in a cell.", "known_error": "These weren't themselves checked against measurements. In 356 oxide cells both constants were a median 2% above those of a method in VASP, whose static constant erred by about 25% against measured oxides. That one was 1.6 to 1.8 times too high for five of nine films with much La or Zr, and only 0.4 to 0.6 of the four highest measured constants, those of Nb₂O₅, SrTa₂O₆, LaLuO₃ and a bismuth borate.", "electronic_dielectric_constant": 3.89, "static_dielectric_constant": 13.4, "mean_born_charges_e": {"Al": 3.01, "O": -2.03, "Sn": 4.05, "Zn": 2.2}}, "run_times": ["r²SCAN+rVV10 relaxation, perturbation theory with a field and Allen–Feldman sums in our DFT code (96 atoms): 520 s on 16 vCPUs (AMD EPYC)."]}